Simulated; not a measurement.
{"formula": "Mn5Co24", "space_group": "I-43m", "property": "electric field gradients and quadrupole couplings", "method": {"name": "r²SCAN", "program": "dft", "known_error": "In our tests on 74 crystals, none a known magnet or with a U, 83 quadrupole couplings lay typically 10% from the measured ones, but small ones can be far off, and in four salts with nearly degenerate d orbitals Fe's Mössbauer splittings were mostly 1.6 to 3 times too large."}, "notes": ["The gradients are for atoms at rest. Vzz is the tensor's principal value of largest size. A coupling is the size of eQVzz/h, for the isotope's tabulated quadrupole moment Q (Stone, IAEA, INDC(NDS)-0833, 2021). A site's number counts its element's sites in the structure's order.", "The gradients are those of the magnetic state, whose order, uneven filling of the orbitals or slight distortion can give a site a gradient or an asymmetry that the structure's symmetry forbids. Where it makes a site's atoms differ, the largest is given. An NQR line leaves out the hyperfine field of that order, which would split it.", "The remaining notes are on the crystal's structure and ground state.", "r²SCAN puts the magnetic metals Cr, Fe and Co too low in energy beside many of their compounds, so one that has been made can seem unstable, most of all where that element is among its competing phases.", "r²SCAN can give a metal moments that are too large, or that the real one lacks, and can choose the wrong order."], "values": {"sites": {"Mn1": {"Vzz_1e21_V_per_m2": 0.0}, "Mn2": {"Vzz_1e21_V_per_m2": 0.54, "asymmetry": 0.0, "isotope": "55Mn", "quadrupole_coupling_size_MHz": 4.28, "highest_NQR_line_MHz": 1.28}, "Co1": {"Vzz_1e21_V_per_m2": -0.72, "asymmetry": 0.77, "Vzz_axis": "at 55° to its shortest bond (to Co)", "isotope": "59Co", "quadrupole_coupling_size_MHz": 7.26, "highest_NQR_line_MHz": 1.46}, "Co2": {"Vzz_1e21_V_per_m2": -2.2, "asymmetry": 0.57, "Vzz_axis": "at 12° to its shortest bond (to Co)", "isotope": "59Co", "quadrupole_coupling_size_MHz": 22.3, "highest_NQR_line_MHz": 4.62}}}, "structure": {"cell": {"a": 8.701}, "sites": [["Mn", "2a", 0, 0, 0], ["Mn", "8c", 0.1852, 0.1852, 0.1852], ["Co", "24g", 0.0917, 0.0917, 0.7171], ["Co", "24g", 0.1404, 0.1404, 0.4638]], "relaxed_in": "r²SCAN", "starting_structure": "a calculated one from the Alexandria database"}, "ground_state": {"method": "r²SCAN", "program": "dft", "energy_above_hull_meV_per_atom": 17, "magnetic_order": "ferromagnetic"}, "notes_on_the_results": {"notes": ["By Löwdin's projections, Co1's d orbitals hold 7.76 electrons, and dxy + dx²−y² − (dxz + dyz)/2 − dz² is 0.00, with z along the axis of Vzz; Co2's d orbitals hold 7.77 electrons, and dxy + dx²−y² − (dxz + dyz)/2 − dz² is −0.08, with z along the axis of Vzz. These counts move charge from anions to cations, so they compare only between sites with like neighbours, and to about 0.03 electron. A positive imbalance makes Vzz more positive, but uneven p orbitals, which aren't counted, often outweigh it.", "At Mn2, a coarser mesh of k-points may change the gradient by up to a quarter, or by 0.04 × 10²¹ V/m² where it is small."]}, "run_times": {"this_property": ["r²SCAN single point with electric field gradients, 2 runs (29 atoms, spin-polarised): 89 s (6×6×6 k-mesh) and 2.0 min (7×7×7 k-mesh) on 16 vCPUs (AMD EPYC).", "r²SCAN single point (29 atoms, 7×7×7 k-mesh, spin-polarised): 2.2 min on 16 vCPUs (AMD EPYC).", "Together these used 91 vCPU-minutes."]}}